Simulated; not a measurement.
{"formula": "Sc3Co", "space_group": "Cmcm", "property": "magnetic ground state among collinear orders", "method": {"name": "r²SCAN", "program": "dft", "known_error": "On metals of V to Ni other than oxides and halides in our tests, it told rightly whether a magnet has a net moment or is an antiferromagnet in 82 of 96, made strong magnets' net moments 14% too large on average, and gave moments to 13 of 22 that have no magnetic order. Its competing phases and elements may have used any of our builds. Put on one zero, their energies agreed within 0.13 meV per atom in nine of ten, but about one magnetic run in fifty ended in another state."}, "notes": ["The moments are spins alone, and a site's is that within a sphere whose radius is about 0.4 of its atom's shortest bond.", "A label such as Sc1 counts that element's sites, in the structure's order.", "The polarisation is averaged over about 0.1 eV.", "Moments that are too large can reverse the polarisation's sign, as they do in iron.", "r²SCAN puts the magnetic metals Cr, Fe and Co too low in energy beside many of their compounds, so one that has been made can seem unstable, most of all where that element is among its competing phases.", "In our tests r²SCAN made most magnetic metals' net moments too large, a few by over half. A weak moment can be several times too large, and even a large one may not be real."], "caution": "Some of these results are doubtful; see the notes after them.", "structure": {"cell": {"a": 3.333, "b": 11.36, "c": 8.692}, "sites": [["Sc", "4c", 0, 0.0708, 0.25], ["Sc", "8f", 0, 0.3582, 0.0668], ["Co", "4c", 0, 0.7445, 0.25]], "relaxed_in": "r²SCAN", "starting_structure": "a calculated one from the Alexandria database"}, "values": {"magnetic_order": "ferrimagnetic", "kind_of_order_is_decided_in_this_method": false, "net_moment_μB_per_formula_unit": 0.13, "magnetisation_T": 0.019, "site_moments_μB": {"Sc1": -0.06, "Sc2": -0.15, "Co": 0.96}, "spin_polarisation_at_fermi_level_percent": 33, "list_of_orders": [{"order": "spins opposed in none of the Co–Co pairs at 3.33 Å, all at 4.66 Å and all at 5.92 Å", "energy_meV_per_magnetic_atom": -3.6}, {"order": "spins opposed in none of the Co–Co pairs at 3.33 Å, none at 4.66 Å and all at 5.92 Å", "energy_meV_per_magnetic_atom": -3.2}, {"order": "parallel spins on Co", "energy_meV_per_magnetic_atom": 0}, {"order": "spins opposed in none of the Co–Co pairs at 3.33 Å, all at 4.66 Å and none at 5.92 Å", "energy_meV_per_magnetic_atom": 10.8}, {"order": "spins opposed in all of the Co–Co pairs at 3.33 Å, half at 4.66 Å and half at 5.92 Å (0.4 μB on Co)", "energy_meV_per_magnetic_atom": 54}]}, "ground_state": {"method": "r²SCAN", "program": "dft", "energy_above_hull_meV_per_atom": 27}, "notes_on_the_results": {"notes": ["Another order lies about as low in the rougher runs, and the net moment is small, so the kind of order isn't decided.", "By their coarse meshes of k-points, the list's energies can be several meV off.", "Another structure of this formula, one built by analogy with a form of Y₃Co, in space group P2_12_12_1, lies 10 meV per atom below the crystal.", "Another structure of this formula, in space group Pnma, lies 8 meV per atom below the crystal.", "The sites' moments are largely cancelled by an opposed spin that is spread over the other atoms and between them.", "This is the lowest state found from 13 collinear starts. The list's distances and energies, per Co, are from rougher runs with fewer k-points, on the structure relaxed from parallel spins. With the two compared states relaxed and with the full k-points, the best other state whose large spins aren't parallel lies 15.5 meV per Co higher. The list leaves out further states, from +15.5 up.", "It isn't a half-metal: the minority spin has a gap of 0.09 eV, but the Fermi level lies 0.10 eV below it."]}}